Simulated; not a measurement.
{"series": "Selective deposition: each precursor on a layer of SiMe₂(NMe₂)₂ [bis(dimethylamino)dimethylsilane] on wurtzite CoO(0001) with 5.7 bridging OH per nm² (a model of cobalt's native oxide)", "what_changes": "the precursor", "about": "These values are gathered from the members' own records, and the series may have further members that aren't given here. A pair of members is compared in the methods that have both. The methods disagree on it if two put it in opposite orders, each by more than any stated margin, and it's otherwise too close to tell if one is within that margin. Signs are counted likewise. A percentage is null where the mean size is within the margin. Agreement between methods doesn't show that they're right.", "quantities": [{"quantity": "the whole precursor's adsorption energy on the full layer, in eV", "methods_and_checks": ["Plane-wave PAW DFT on slabs in the DFT code. Learned potentials proposed the structures, r²SCAN+rVV10 converged them, and any other method is a single point on those. Energies have no zero-point terms. Each member has the fastest of its searched reactions, by transition-state theory at 250 °C and 10 Pa, so the sort can change along the series. A product can fall back until its by-product leaves, or until a further step uses it up, which is assumed to take a second. An H atom that splits off an arriving molecule on a metal is assumed not to return. The layer is one packing in a small periodic cell, on an ideal slab, and a missing molecule repeats in every cell. A real layer has a range of gaps, and boundaries and dirt, and can spread aside to make room. A co-reactant can also change it, as by hydrolysing a silane's remaining ligands. So these numbers don't say whether a real film grows. No barrier in a layer has been checked against a measurement. Forty cases on layers were searched again, from another seed and with twice the effort. In r²SCAN+rVV10, 76 bound states moved by 0.06 eV on average (5% of the binding), and three were lower by 0.2 to 0.9 eV. 126 reactions' tops moved by 0.15 eV (13% of their mean distance from the gas's level): 12 were lower by 0.2 to 1.3 eV, and 14 higher by 0.2 to 1.0. So the fastest rate at 250 °C moved over a hundredfold on 17 of 75 faces. Both searches share their potentials and their rules for sites, and can miss the same path. These are calculated steps on ideal slabs, and no forecast of whether or where a film grows, even where the methods agree. A rule that we built on such steps called 22 of 50 published cases of selective deposition rightly (44%), where always saying “no selectivity” gets 25. On the cobalt oxide, rev-vdW-DF2 and optB88-vdW nearly close the slab's gap (to 0.1 and 0.2 eV, against 0.9 in r²SCAN+rVV10 and 2.6 in HSE06-D3(BJ)), so their values there deserve less trust. For two layers' loss by heat they put the products 0.4 to 1.1 eV (18 to 36%) below r²SCAN+rVV10's, where HSE06-D3(BJ) put them 0.3 eV above."], "members": [{"member": "HfCl₄ [hafnium tetrachloride]", "r²SCAN+rVV10": -0.39, "rev-vdW-DF2": -0.33, "optB88-vdW": -0.49, "HSE06-D3(BJ)": -0.46}, {"member": "MoCl₅ [molybdenum pentachloride]", "note": "It's held by a transfer of charge, with no bond, and so this depends on its coverage.", "r²SCAN+rVV10": -1.44, "rev-vdW-DF2": -1.25, "optB88-vdW": -1.42, "HSE06-D3(BJ)": -0.77}, {"member": "MoO₂Cl₂ [dichlorodioxomolybdenum]", "r²SCAN+rVV10": -0.62, "rev-vdW-DF2": -0.59, "optB88-vdW": -0.73, "HSE06-D3(BJ)": -0.29}, {"member": "Ru(EtCp)₂ [bis(ethylcyclopentadienyl)ruthenium]", "r²SCAN+rVV10": -0.63, "rev-vdW-DF2": -0.57, "optB88-vdW": -0.82, "HSE06-D3(BJ)": -0.64}]}, {"quantity": "the energy of the fastest reaction's top on the full layer, from the reactants, in eV", "methods_and_checks": ["Plane-wave PAW DFT on slabs in the DFT code. Learned potentials proposed the structures, r²SCAN+rVV10 converged them, and any other method is a single point on those. Energies have no zero-point terms. Each member has the fastest of its searched reactions, by transition-state theory at 250 °C and 10 Pa, so the sort can change along the series. A product can fall back until its by-product leaves, or until a further step uses it up, which is assumed to take a second. An H atom that splits off an arriving molecule on a metal is assumed not to return. The layer is one packing in a small periodic cell, on an ideal slab, and a missing molecule repeats in every cell. A real layer has a range of gaps, and boundaries and dirt, and can spread aside to make room. A co-reactant can also change it, as by hydrolysing a silane's remaining ligands. So these numbers don't say whether a real film grows. No barrier in a layer has been checked against a measurement. Forty cases on layers were searched again, from another seed and with twice the effort. In r²SCAN+rVV10, 76 bound states moved by 0.06 eV on average (5% of the binding), and three were lower by 0.2 to 0.9 eV. 126 reactions' tops moved by 0.15 eV (13% of their mean distance from the gas's level): 12 were lower by 0.2 to 1.3 eV, and 14 higher by 0.2 to 1.0. So the fastest rate at 250 °C moved over a hundredfold on 17 of 75 faces. Both searches share their potentials and their rules for sites, and can miss the same path. These are calculated steps on ideal slabs, and no forecast of whether or where a film grows, even where the methods agree. A rule that we built on such steps called 22 of 50 published cases of selective deposition rightly (44%), where always saying “no selectivity” gets 25. On the cobalt oxide, rev-vdW-DF2 and optB88-vdW nearly close the slab's gap (to 0.1 and 0.2 eV, against 0.9 in r²SCAN+rVV10 and 2.6 in HSE06-D3(BJ)), so their values there deserve less trust. For two layers' loss by heat they put the products 0.4 to 1.1 eV (18 to 36%) below r²SCAN+rVV10's, where HSE06-D3(BJ) put them 0.3 eV above."], "members": [{"member": "HfCl₄ [hafnium tetrachloride]", "note": "HfCl₄ → HfCl₃* + Cl*. Its top is a constrained structure, and no saddle. Somewhere on its path other bonds changed too, or an inhibitor was pushed up.", "r²SCAN+rVV10": 0.75, "rev-vdW-DF2": 0.94, "optB88-vdW": 0.76, "HSE06-D3(BJ)": 0.66}, {"member": "MoCl₅ [molybdenum pentachloride]", "note": "O–[C₄H₁₂NSi]* + MoCl₅ → O–MoCl₄* + [C₄H₁₂NSi]Cl, where the inhibitor's group is in square brackets. Its top is a constrained structure, and no saddle. Somewhere on its path other bonds changed too, or an inhibitor was pushed up.", "r²SCAN+rVV10": 0.87, "rev-vdW-DF2": 1.11, "optB88-vdW": 1.02, "HSE06-D3(BJ)": 1.54}, {"member": "MoO₂Cl₂ [dichlorodioxomolybdenum]", "note": "O–[C₄H₁₂NSi]* + MoO₂Cl₂ → O–MoOCl₂(O[C₄H₁₂NSi])*, where the inhibitor's group is in square brackets, and the product has changes beyond this equation (1 Cl parted from the Mo). Somewhere on its path other bonds changed too, or an inhibitor was pushed up.", "r²SCAN+rVV10": 0.45, "rev-vdW-DF2": 0.55, "optB88-vdW": 0.46, "HSE06-D3(BJ)": 0.57}, {"member": "Ru(EtCp)₂ [bis(ethylcyclopentadienyl)ruthenium]", "note": "Ru(EtCp)₂ → C₁₄H₁₇Ru* + H*, by C–H scission. Somewhere on its path other bonds changed too, or an inhibitor was pushed up.", "r²SCAN+rVV10": 2.85, "rev-vdW-DF2": 2.5, "optB88-vdW": 2.41, "HSE06-D3(BJ)": 2.99}]}, {"quantity": "the whole precursor's adsorption energy on the layer with one molecule missing, in eV", "methods_and_checks": ["Plane-wave PAW DFT on slabs in the DFT code. Learned potentials proposed the structures, r²SCAN+rVV10 converged them, and any other method is a single point on those. Energies have no zero-point terms. Each member has the fastest of its searched reactions, by transition-state theory at 250 °C and 10 Pa, so the sort can change along the series. A product can fall back until its by-product leaves, or until a further step uses it up, which is assumed to take a second. An H atom that splits off an arriving molecule on a metal is assumed not to return. The layer is one packing in a small periodic cell, on an ideal slab, and a missing molecule repeats in every cell. A real layer has a range of gaps, and boundaries and dirt, and can spread aside to make room. A co-reactant can also change it, as by hydrolysing a silane's remaining ligands. So these numbers don't say whether a real film grows. No barrier in a layer has been checked against a measurement. Forty cases on layers were searched again, from another seed and with twice the effort. In r²SCAN+rVV10, 76 bound states moved by 0.06 eV on average (5% of the binding), and three were lower by 0.2 to 0.9 eV. 126 reactions' tops moved by 0.15 eV (13% of their mean distance from the gas's level): 12 were lower by 0.2 to 1.3 eV, and 14 higher by 0.2 to 1.0. So the fastest rate at 250 °C moved over a hundredfold on 17 of 75 faces. Both searches share their potentials and their rules for sites, and can miss the same path. These are calculated steps on ideal slabs, and no forecast of whether or where a film grows, even where the methods agree. A rule that we built on such steps called 22 of 50 published cases of selective deposition rightly (44%), where always saying “no selectivity” gets 25. On the cobalt oxide, rev-vdW-DF2 and optB88-vdW nearly close the slab's gap (to 0.1 and 0.2 eV, against 0.9 in r²SCAN+rVV10 and 2.6 in HSE06-D3(BJ)), so their values there deserve less trust. For two layers' loss by heat they put the products 0.4 to 1.1 eV (18 to 36%) below r²SCAN+rVV10's, where HSE06-D3(BJ) put them 0.3 eV above."], "members": [{"member": "HfCl₄ [hafnium tetrachloride]", "r²SCAN+rVV10": -3.26, "rev-vdW-DF2": -2.93, "optB88-vdW": -3.19, "HSE06-D3(BJ)": -3.54}, {"member": "MoCl₅ [molybdenum pentachloride]", "r²SCAN+rVV10": -4.15, "optB88-vdW": -4.12, "HSE06-D3(BJ)": -4.33}, {"member": "MoO₂Cl₂ [dichlorodioxomolybdenum]", "note": "No sound bound state of the whole precursor was found."}, {"member": "Ru(EtCp)₂ [bis(ethylcyclopentadienyl)ruthenium]", "r²SCAN+rVV10": -0.88, "rev-vdW-DF2": -0.69, "optB88-vdW": -1.05, "HSE06-D3(BJ)": -0.85}]}, {"quantity": "the energy of the fastest reaction's top on the layer with one molecule missing, from the reactants, in eV", "methods_and_checks": ["Plane-wave PAW DFT on slabs in the DFT code. Learned potentials proposed the structures, r²SCAN+rVV10 converged them, and any other method is a single point on those. Energies have no zero-point terms. Each member has the fastest of its searched reactions, by transition-state theory at 250 °C and 10 Pa, so the sort can change along the series. A product can fall back until its by-product leaves, or until a further step uses it up, which is assumed to take a second. An H atom that splits off an arriving molecule on a metal is assumed not to return. The layer is one packing in a small periodic cell, on an ideal slab, and a missing molecule repeats in every cell. A real layer has a range of gaps, and boundaries and dirt, and can spread aside to make room. A co-reactant can also change it, as by hydrolysing a silane's remaining ligands. So these numbers don't say whether a real film grows. No barrier in a layer has been checked against a measurement. Forty cases on layers were searched again, from another seed and with twice the effort. In r²SCAN+rVV10, 76 bound states moved by 0.06 eV on average (5% of the binding), and three were lower by 0.2 to 0.9 eV. 126 reactions' tops moved by 0.15 eV (13% of their mean distance from the gas's level): 12 were lower by 0.2 to 1.3 eV, and 14 higher by 0.2 to 1.0. So the fastest rate at 250 °C moved over a hundredfold on 17 of 75 faces. Both searches share their potentials and their rules for sites, and can miss the same path. These are calculated steps on ideal slabs, and no forecast of whether or where a film grows, even where the methods agree. A rule that we built on such steps called 22 of 50 published cases of selective deposition rightly (44%), where always saying “no selectivity” gets 25. On the cobalt oxide, rev-vdW-DF2 and optB88-vdW nearly close the slab's gap (to 0.1 and 0.2 eV, against 0.9 in r²SCAN+rVV10 and 2.6 in HSE06-D3(BJ)), so their values there deserve less trust. For two layers' loss by heat they put the products 0.4 to 1.1 eV (18 to 36%) below r²SCAN+rVV10's, where HSE06-D3(BJ) put them 0.3 eV above."], "members": [{"member": "HfCl₄ [hafnium tetrachloride]", "note": "O–H* + HfCl₄ → O–HfCl₃* + HCl. Its top is a constrained structure, and no saddle. Somewhere on its path other bonds changed too, or an inhibitor was pushed up. Its products apart lie higher still.", "r²SCAN+rVV10": -2.43, "rev-vdW-DF2": -2.15, "optB88-vdW": -2.37, "HSE06-D3(BJ)": -2.64}, {"member": "MoCl₅ [molybdenum pentachloride]", "note": "MoCl₅ → MoCl₄* + Cl*. Somewhere on its path other bonds changed too, or an inhibitor was pushed up.", "r²SCAN+rVV10": -3.68, "rev-vdW-DF2": -3.41, "optB88-vdW": -3.68, "HSE06-D3(BJ)": -3.81}, {"member": "MoO₂Cl₂ [dichlorodioxomolybdenum]", "note": "O–H* + MoO₂Cl₂ → O–MoO₂Cl* + HCl. Somewhere on its path other bonds changed too, or an inhibitor was pushed up.", "r²SCAN+rVV10": -2.07, "rev-vdW-DF2": -1.81, "optB88-vdW": -2.0, "HSE06-D3(BJ)": -1.91}, {"member": "Ru(EtCp)₂ [bis(ethylcyclopentadienyl)ruthenium]", "note": "Ru(EtCp)₂ → C₁₄H₁₇Ru* + H*, by C–H scission, and then H₂O leaves to the gas. Somewhere on its path other bonds changed too, or an inhibitor was pushed up.", "r²SCAN+rVV10": 0.8, "rev-vdW-DF2": 0.97, "optB88-vdW": 0.64, "HSE06-D3(BJ)": 0.87}]}]}